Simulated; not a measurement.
{"formula": "CsDyGeI6", "space_group": "P312", "property": "electric field gradients and quadrupole couplings", "method": {"name": "r²SCAN+rVV10", "program": "our DFT code", "known_error": "In our tests on 74 crystals, 83 quadrupole couplings of various elements lay typically 10% from the measured ones, and within 25% four times in five, though small ones can be far off."}, "notes": ["The gradients are for atoms at rest. Vzz is the tensor's principal value of largest size. A coupling is the size of eQVzz/h, for the isotope's tabulated quadrupole moment Q (Stone, IAEA, INDC(NDS)-0833, 2021).", "Spin–orbit coupling is left out, which can move the gradients at and beside I. In our tests it moved some heavy elements' by next to nothing, and Bi's in Bi₂Se₃ by over half.", "Any hyperfine field from the 4f moments of Dy is left out.", "The remaining notes are on the crystal's structure and ground state.", "Dy is calculated as trivalent, with its 4f electrons held in the core, so their moment and levels are left out. Its PAW file is pslibrary's, regenerated with an added f projector that was set by agreement with VASP.", "The gap in r²SCAN+rVV10 is usually too narrow, but the 4f levels that are left out, above all Pr's and Tb's, can really lie inside a wide gap, and make the real one narrower still.", "With spin–orbit coupling a gap in r²SCAN+rVV10 is usually too narrow, so it needn't be nearer the real one than the gap without.", "The ground state's values with spin–orbit coupling are our DFT code's without it, plus the changes that VASP finds in r²SCAN, since our DFT code can't add it with our PAW files that hold 4f electrons in the core."], "caution": "The crystal's structure or ground state is in some doubt; see the notes after the results.", "structure": {"cell": {"a": 7.704, "c": 8.459}, "sites": [["Cs", "1a", 0, 0, 0], ["Dy", "1d", "1/3", "2/3", 0.5], ["Ge", "1f", "2/3", "1/3", 0.5], ["I", "6l", 0.3674, 0.0024, 0.2947]], "relaxed_in": "r²SCAN+rVV10", "starting_structure": "a calculated one from the Alexandria database"}, "values": {"sites": {"Cs": {"Vzz_1e21_V_per_m2": -3.79, "asymmetry": 0.0, "isotope": "133Cs", "quadrupole_coupling_size_MHz": 0.314, "highest_NQR_line_MHz": 0.067}, "Dy": {"Vzz_1e21_V_per_m2": null}, "Ge": {"Vzz_1e21_V_per_m2": -0.64, "asymmetry": 0.0, "isotope": "73Ge", "quadrupole_coupling_size_MHz": 3.05, "highest_NQR_line_MHz": 0.509}, "I": {"Vzz_1e21_V_per_m2": -20.5, "asymmetry": 0.79, "Vzz_axis": "at 89° to its shortest bond (to Ge)", "isotope": "127I", "quadrupole_coupling_size_MHz": 341, "highest_NQR_line_MHz": 93.2}}}, "ground_state": {"method": "r²SCAN+rVV10", "program": "our DFT code", "energy_above_hull_meV_per_atom": 47, "magnetic_order_without_4f_moments": "none"}, "notes_on_the_results": {"notes": ["In 10²¹ V/m², Vzz comes out as −0.15 (asymmetry 0.00) at Dy. That isn't given as a value, since the 4f electrons are frozen as a round shell, which leaves out their own gradient.", "By Löwdin's projections, I's p orbital along the axis of Vzz holds 1.88 electrons, and the two across it 1.70 each on average. These counts move charge from anions to cations, so they compare only between sites with like neighbours, and to about 0.03 electron. In our tests an imbalance of under 0.2 electron followed the gradient poorly.", "The remaining notes are on the crystal's structure and ground state.", "The ground state's band edges weren't searched for again with spin–orbit coupling, so its gap with that may be too wide."]}, "run_times": {"this_property": ["Our DFT code, r²SCAN+rVV10 single point with electric field gradients (9 atoms, 5×5×5 k-mesh): 21 s on 4 vCPUs (AMD EPYC).", "Our DFT code, r²SCAN+rVV10 single point (9 atoms, 5×5×5 k-mesh): 26 s on 4 vCPUs (AMD EPYC).", "Together these used 3.1 vCPU-minutes."]}}